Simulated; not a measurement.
{"formula": "Al3O3(PO4)", "space_group": "R3m", "property": "phonon spectrum", "method": {"name": "harmonic phonons by finite displacements in r²SCAN", "program": "The DFT code for the forces and phonopy 4.13 for the interpolation, with our own scripts for the force constants and sums", "known_error": "In our tests of r²SCAN on insulators without moments, the highest optical frequency at Γ, without any longitudinal shift, was typically 1.3% from the measured one (91 crystals) and the entropy at 298 K 1.2% (62), with nine in ten within about 6 and 4%, but one soft polar mode was 30% too low."}, "notes": ["The force constants are from frozen waves at 6 distinct wavevectors, on a superlattice that is at least 12 Å across.", "The LO–TO splitting is from Born charges and ε∞ found by perturbation theory with r²SCAN.", "The optical frequencies at Γ are without the shift of the longitudinal modes.", "The sums over the modes are given whether or not the crystal survives to each temperature, and leave out anharmonicity and thermal expansion.", "An instability between the calculated wavevectors could be missed, as could a weak one to a uniform strain.", "The Debye temperature is that of a Debye spectrum with the same mean frequency, and can lie far from the usual one, which rests on the sound waves.", "The dispersion's lines are in the reciprocal axes of the conventional cell, and run from Γ up to the wave that doubles the primitive cell. A point with * is interpolated, which is least sure for the lowest branches, and can make a real mode imaginary. At ζ = 0 the longitudinal modes have their shift for that direction.", "Wavevectors q are in the reciprocal axes of the conventional cell. After ≡ comes the shortest equivalent one.", "The remaining notes are on the crystal's structure and ground state.", "The gap in r²SCAN is typically 20 to 30% too narrow, by our tests."], "values": {"has_imaginary_modes": false, "highest_frequency_cm-1": 1275, "optical_frequencies_at_gamma_cm-1": [85, 190, 190, 289, 289, 342, 342, 356, 373, 410, 410, 410, 438, 438, 483, 557, 557, 613, 633, 643, 643, 660, 660, 723, 733, 733, 976, 1136, 1193, 1193], "highest_longitudinal_frequency_at_gamma_cm-1": 1275, "frequencies_at_zone_boundary_cm-1": {"q = (1/2, 0, 1/2)": [99, 148, 156, 184, 205, 231, 239, 257, 294, 362, 383, 393, 402, 419, 424, 445, 453, 492, 512, 553, 574, 635, 638, 659, 661, 698, 731, 755, 814, 989, 1155, 1192, 1246], "q = (0, 1/2, 1) ≡ (1/2, 1/2, 0)": [106, 160, 190, 202, 220, 245, 248, 296, 309, 330, 359, 362, 388, 419, 424, 426, 460, 503, 532, 542, 600, 627, 636, 654, 679, 722, 726, 729, 764, 980, 1154, 1206, 1233], "q = (0, 0, 3/2) ≡ (0, 1, 1/2)": [134, 134, 161, 174, 174, 220, 230, 292, 292, 330, 330, 383, 407, 407, 440, 440, 481, 481, 484, 597, 618, 629, 657, 657, 709, 709, 713, 725, 725, 983, 1136, 1213, 1213]}, "dispersion_cm-1": {"(ζ, 0, 0)": {"ζ = 0": [0, 0, 0, 85, 190, 194, 289, 289, 342, 356, 365, 373, 410, 410, 438, 438, 464, 483, 557, 560, 613, 633, 643, 656, 660, 716, 723, 733, 810, 976, 1136, 1193, 1275], "ζ = 3/4*": [103, 135, 157, 196, 218, 258, 270, 299, 301, 324, 346, 366, 402, 415, 426, 444, 472, 502, 508, 533, 601, 629, 650, 659, 676, 703, 731, 742, 755, 980, 1156, 1203, 1233], "ζ = 3/2": [106, 160, 190, 202, 220, 245, 248, 296, 309, 330, 359, 362, 388, 419, 424, 426, 460, 503, 532, 542, 600, 627, 636, 654, 679, 722, 726, 729, 764, 980, 1154, 1206, 1233]}, "(ζ, ζ, 0)": {"ζ = 0": [0, 0, 0, 85, 190, 194, 289, 289, 342, 356, 365, 373, 410, 410, 438, 438, 464, 483, 557, 560, 613, 633, 643, 656, 660, 716, 723, 733, 810, 976, 1136, 1193, 1275], "ζ = 1/3*": [137, 140, 170, 171, 202, 249, 262, 299, 309, 314, 360, 363, 383, 420, 429, 437, 471, 504, 514, 551, 596, 631, 650, 656, 670, 716, 726, 736, 773, 978, 1149, 1199, 1248], "ζ = 1/2": [106, 160, 190, 202, 220, 245, 248, 296, 309, 330, 359, 362, 388, 419, 424, 426, 460, 503, 532, 542, 600, 627, 636, 654, 679, 722, 726, 729, 764, 980, 1154, 1206, 1233]}, "(0, 0, ζ)": {"ζ = 0": [0, 0, 0, 85, 190, 190, 289, 289, 342, 342, 357, 373, 410, 410, 433, 438, 438, 534, 557, 557, 629, 633, 643, 643, 660, 660, 733, 733, 858, 1010, 1181, 1193, 1193], "ζ = 3/4": [99, 99, 122, 207, 207, 257, 257, 277, 311, 362, 362, 372, 412, 412, 445, 453, 453, 487, 487, 566, 603, 631, 635, 635, 682, 682, 751, 751, 757, 994, 1176, 1211, 1211], "ζ = 3/2": [134, 134, 161, 174, 174, 220, 230, 292, 292, 330, 330, 383, 407, 407, 440, 440, 481, 481, 484, 597, 618, 629, 657, 657, 709, 709, 713, 725, 725, 983, 1136, 1213, 1213]}}, "density_of_states": {"bin_width_cm-1": 100, "percent_of_modes": [1, 13, 12, 12, 17, 9, 14, 10, 1, 3, 0, 4, 5]}, "mean_frequency_cm-1": 526, "mean_frequency_by_element_cm-1": {"Al": 441, "P": 676, "O": 541}, "debye_temperature_of_the_mean_frequency_K": 1010, "widest_gap_cm-1": 126, "branch_groups": [{"branches": 29, "range_cm-1": [0, 858], "kinetic_energy_percent": {"O": 62, "Al": 31}}, {"branches": 1, "range_cm-1": [976, 1010], "kinetic_energy_percent": {"O": 74, "P": 23}}, {"branches": 1, "range_cm-1": [1136, 1184], "kinetic_energy_percent": {"O": 89}}, {"branches": 2, "range_cm-1": [1192, 1275], "kinetic_energy_percent": {"O": 66, "P": 34}}], "zero_point_energy_meV_per_atom": 97.9, "vibrational_free_energy_meV_per_atom": {"50 K": 98, "100 K": 97, "200 K": 93, "298 K": 83, "600 K": 22, "1000 K": -109}, "vibrational_entropy_J_per_K_mol_atoms": {"50 K": 0.4, "100 K": 2.1, "200 K": 7.2, "298 K": 12.4, "600 K": 25.5, "1000 K": 37.0}, "isochoric_heat_capacity_J_per_K_mol_atoms": {"50 K": 1.1, "100 K": 4.3, "200 K": 10.9, "298 K": 15.4, "600 K": 21.4, "1000 K": 23.5}, "isochoric_specific_heat_at_298_K_J_per_g_K": 0.756, "mean_on_site_force_constant_N_per_m": {"Al": 366, "P": 1104, "O": 367}, "rms_displacement_along_one_axis_at_298_K_Å": {"Al": 0.06, "P": 0.058, "O": 0.079}, "rms_displacement_along_one_axis_at_0_K_Å": {"Al": 0.043, "P": 0.037, "O": 0.054}, "rms_displacement_by_axis_at_298_K_Å": {"Al": {"c": 0.059, "perpendicular to c": 0.061}, "P": {"c": 0.049, "perpendicular to c": 0.062}, "O": {"c": 0.077, "perpendicular to c": 0.08}}}, "structure": {"cell": {"a": 7.701, "c": 6.509}, "sites": [["Al", "9b", 0.1272, 0.8728, 0], ["P", "3a", 0, 0, 0.5832], ["O", "3a", 0, 0, 0.8266], ["O", "9b", 0.2063, 0.7937, 0.7723], ["O", "9b", 0.2245, 0.7755, 0.188]], "relaxed_in": "r²SCAN", "starting_structure": "a calculated one, made by putting other elements into a structure from the Materials Project or the Crystallography Open Database and relaxing it with the learned potential PET-OMat"}, "ground_state": {"method": "r²SCAN", "program": "dft", "energy_above_hull_meV_per_atom": 18, "magnetic_order": "none"}, "notes_on_the_results": {"notes": ["The zone's boundary is listed only where a wave doubles the cell. The softest mode there has 80% of its kinetic energy on O and 13% on P. O moves furthest."]}, "run_times": {"this_property": ["r²SCAN single point, 17 runs (11 atoms, 128 k-points): 11 to 16 s each on 4 vCPUs (AMD EPYC), summing to 4.1 min.", "r²SCAN single point, 73 runs: from 5 s (22 atoms, 64 k-points) to 16 s (44 atoms, 32 k-points) on 16 vCPUs (AMD EPYC), summing to 12 min.", "r²SCAN DFPT permittivity and Born charges with their ground state (11 atoms, 100 k-points, further k-points of its own for the field's response): 10 s on 16 vCPUs (AMD EPYC).", "phonopy, phonon spectrum and thermal properties from given force constants (11 atoms): 3 s on 4 vCPUs (AMD EPYC).", "phonopy, phonon density of states from given force constants (11 atoms): 2 s on 4 vCPUs (AMD EPYC).", "phonopy, phonon dispersion from given force constants (11 atoms): 1 s on 4 vCPUs (AMD EPYC).", "Together these used 3.6 vCPU-hours."]}}